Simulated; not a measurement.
{"formula": "CaPd5Ge2", "space_group": "Immm", "property": "electric field gradients and quadrupole couplings", "method": {"name": "r²SCAN", "program": "our DFT code", "known_error": "In our tests on 74 crystals, 83 quadrupole couplings of various elements lay typically 10% from the measured ones, and within 25% four times in five, though small ones can be far off."}, "notes": ["The gradients are for atoms at rest. Vzz is the tensor's principal value of largest size. A coupling is the size of eQVzz/h, for the isotope's tabulated quadrupole moment Q (Stone, IAEA, INDC(NDS)-0833, 2021). A site's number counts its element's sites in the structure's order."], "caution": "Some of these results are doubtful; see the notes after them.", "values": {"sites": {"Ca": {"Vzz_1e21_V_per_m2": 1.17, "asymmetry": 0.81, "Vzz_axis": "along c", "isotope": "43Ca", "quadrupole_coupling_size_MHz": 1.15, "highest_NQR_line_MHz": 0.229}, "Pd1": {"Vzz_1e21_V_per_m2": -3.96, "asymmetry": 0.06, "isotope": "105Pd", "quadrupole_coupling_size_MHz": 63.2, "highest_NQR_line_MHz": 18.9}, "Pd2": {"Vzz_1e21_V_per_m2": -3.91, "asymmetry": 0.42, "isotope": "105Pd", "quadrupole_coupling_size_MHz": 62.3, "highest_NQR_line_MHz": 18.1}, "Ge": {"Vzz_1e21_V_per_m2": 8.77, "asymmetry": 0.11, "isotope": "73Ge", "quadrupole_coupling_size_MHz": 41.6, "highest_NQR_line_MHz": 6.92}}}, "structure": {"cell": {"a": 3.887, "b": 7.158, "c": 9.944}, "sites": [["Ca", "2a", 0, 0, 0], ["Pd", "2d", 0.5, 0, 0.5], ["Pd", "8l", 0, 0.196, 0.3527], ["Ge", "4j", 0.5, 0, 0.2544]], "relaxed_in": "r²SCAN", "starting_structure": "a calculated one from the Alexandria database"}, "ground_state": {"method": "r²SCAN", "program": "our DFT code", "energy_above_hull_meV_per_atom": 28, "magnetic_order": "none"}, "notes_on_the_results": {"notes": ["The gradient at Pd1 and Pd2 is what is left of large parts that cancel. In our repeats of gradients over 0.3 × 10²¹ V/m² that passed our other checks, our DFT code's and VASP's sizes differed by over a quarter at 3 of 36 sites of Pd and 12 of 55 of Pt.", "At Pd1, Pd2 and Ge, a coarser mesh of k-points may change the gradient by up to a quarter, or by 0.04 × 10²¹ V/m² where it is small.", "Where the asymmetry is near 1, Vzz's sign and axis say little."]}, "run_times": {"this_property": ["Our DFT code, r²SCAN single point with electric field gradients, 2 runs (8 atoms): 12 s (1,536 k-points) and 26 s (3,600 k-points) on 16 vCPUs (AMD EPYC)."]}}